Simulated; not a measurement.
{"series": "exchange with a surface group, as the site's atoms change (reaction: GeH₃SiH₃(g) + H* → SiH₃* + GeH₄(g); crystal: Ge; face: (001)-2×1; cover of the other sites: H)", "what_changes": "the site's atoms", "about": "These values are gathered from the members' own records, and the series may have further members that aren't given here. A pair of members is compared in the methods that have both. The methods disagree on it if two put it in opposite orders, each by more than any stated margin, and it's otherwise too close to tell if one is within that margin. Signs are counted likewise. A percentage is null where the mean size is within the margin. Agreement between methods doesn't show that they're right.", "quantities": [{"quantity": "the adsorption energy, in eV", "methods_and_checks": ["Plane-wave PAW DFT on slabs in the DFT code, with no zero-point terms. A learned potential proposed the structures, r²SCAN+rVV10 converged them, and any other method is a single point on those. This sort of step hasn't been checked against measurements. Where 17 of our saddles' energies from the gas were set against experiments, mostly for small molecules on silicon and metals, r²SCAN+rVV10 was off by 0.38 eV on average (70% of their mean size), and too low in 16. On the same structures the error was 0.30 eV (55%) in rev-vdW-DF2, 0.28 eV (51%) in RPBE. RPBE has no dispersion term, so can put a state that dispersion binds, as it does a large adsorbed molecule, far too high. The methods' agreement is therefore also counted without it. A value “on a cluster” is a hybrid's on the slab, corrected to the named method on a cluster that is cut from it, and so isn't independent of that hybrid's."], "members": [{"member": "at a surface Ge atom", "note": "Its own record lists a doubt.", "r²SCAN+rVV10": -0.37, "CCSD(T) on a cluster": -0.5, "HSE06-D3(BJ)": -0.56, "rev-vdW-DF2": -0.34, "RPBE": 0.36, "ωB97M-V": -0.51}, {"member": "at a surface Sn atom next to Ge", "note": "Its own record lists a doubt.", "r²SCAN+rVV10": -0.35, "CCSD(T) on a cluster": -0.46, "HSE06-D3(BJ)": -0.53, "rev-vdW-DF2": -0.32, "RPBE": 0.33, "ωB97M-V": -0.47}], "agreement": {"margin": 0.03, "all methods but CCSD(T) on a cluster and RPBE": {"on_each_member's_sign": {"agree": 2, "disagree": 0}, "on_each_pair's_order": {"agree": 0, "disagree": 0, "too_close_to_tell": 1}}, "all methods": {"on_each_member's_sign": {"agree": 0, "disagree": 2}, "on_each_pair's_order": {"agree": 0, "disagree": 0, "too_close_to_tell": 1}}, "HSE06-D3(BJ) against r²SCAN+rVV10": {"on_each_member's_sign": {"agree": 2, "disagree": 0}, "on_each_pair's_order": {"agree": 0, "disagree": 0, "too_close_to_tell": 1}, "mean_difference": -0.185, "mean_absolute_difference_as_percent_of_the_mean_size": 51.4, "mean_absolute_difference_in_changes_between_members_as_percent_of_their_mean_size": null}, "rev-vdW-DF2 against r²SCAN+rVV10": {"on_each_member's_sign": {"agree": 2, "disagree": 0}, "on_each_pair's_order": {"agree": 0, "disagree": 0, "too_close_to_tell": 1}, "mean_difference": 0.03, "mean_absolute_difference_as_percent_of_the_mean_size": 8.3, "mean_absolute_difference_in_changes_between_members_as_percent_of_their_mean_size": null}, "ωB97M-V against r²SCAN+rVV10": {"on_each_member's_sign": {"agree": 2, "disagree": 0}, "on_each_pair's_order": {"agree": 0, "disagree": 0, "too_close_to_tell": 1}, "mean_difference": -0.13, "mean_absolute_difference_as_percent_of_the_mean_size": 36.1, "mean_absolute_difference_in_changes_between_members_as_percent_of_their_mean_size": null}, "CCSD(T) on a cluster against r²SCAN+rVV10": {"on_each_member's_sign": {"agree": 2, "disagree": 0}, "on_each_pair's_order": {"agree": 0, "disagree": 0, "too_close_to_tell": 1}, "mean_difference": -0.12, "mean_absolute_difference_as_percent_of_the_mean_size": 33.3, "mean_absolute_difference_in_changes_between_members_as_percent_of_their_mean_size": null}, "RPBE against r²SCAN+rVV10": {"on_each_member's_sign": {"agree": 0, "disagree": 2}, "on_each_pair's_order": {"agree": 0, "disagree": 0, "too_close_to_tell": 1}, "mean_difference": 0.705, "mean_absolute_difference_as_percent_of_the_mean_size": 195.8, "mean_absolute_difference_in_changes_between_members_as_percent_of_their_mean_size": null}}}, {"quantity": "the reaction energy, in eV", "methods_and_checks": ["Plane-wave PAW DFT on slabs in the DFT code, with no zero-point terms. A learned potential proposed the structures, r²SCAN+rVV10 converged them, and any other method is a single point on those. This sort of step hasn't been checked against measurements. Where 17 of our saddles' energies from the gas were set against experiments, mostly for small molecules on silicon and metals, r²SCAN+rVV10 was off by 0.38 eV on average (70% of their mean size), and too low in 16. On the same structures the error was 0.30 eV (55%) in rev-vdW-DF2, 0.28 eV (51%) in RPBE. RPBE has no dispersion term, so can put a state that dispersion binds, as it does a large adsorbed molecule, far too high. The methods' agreement is therefore also counted without it. A value “on a cluster” is a hybrid's on the slab, corrected to the named method on a cluster that is cut from it, and so isn't independent of that hybrid's."], "members": [{"member": "at a surface Ge atom", "note": "Its own record lists a doubt.", "r²SCAN+rVV10": -0.28, "CCSD(T) on a cluster": -0.33, "HSE06-D3(BJ)": -0.38, "rev-vdW-DF2": -0.3, "RPBE": -0.12, "ωB97M-V": -0.3}, {"member": "at a surface Sn atom next to Ge", "note": "Its own record lists a doubt.", "r²SCAN+rVV10": -0.33, "CCSD(T) on a cluster": -0.36, "HSE06-D3(BJ)": -0.42, "rev-vdW-DF2": -0.35, "RPBE": -0.22, "ωB97M-V": -0.34}], "agreement": {"margin": 0.03, "all methods but CCSD(T) on a cluster and RPBE": {"on_each_member's_sign": {"agree": 2, "disagree": 0}, "on_each_pair's_order": {"agree": 1, "disagree": 0}}, "all methods": {"on_each_member's_sign": {"agree": 2, "disagree": 0}, "on_each_pair's_order": {"agree": 0, "disagree": 0, "too_close_to_tell": 1}}, "HSE06-D3(BJ) against r²SCAN+rVV10": {"on_each_member's_sign": {"agree": 2, "disagree": 0}, "on_each_pair's_order": {"agree": 1, "disagree": 0}, "mean_difference": -0.095, "mean_absolute_difference_as_percent_of_the_mean_size": 31.1, "mean_absolute_difference_in_changes_between_members_as_percent_of_their_mean_size": 20.0}, "rev-vdW-DF2 against r²SCAN+rVV10": {"on_each_member's_sign": {"agree": 2, "disagree": 0}, "on_each_pair's_order": {"agree": 1, "disagree": 0}, "mean_difference": -0.02, "mean_absolute_difference_as_percent_of_the_mean_size": 6.6, "mean_absolute_difference_in_changes_between_members_as_percent_of_their_mean_size": 0.0}, "ωB97M-V against r²SCAN+rVV10": {"on_each_member's_sign": {"agree": 2, "disagree": 0}, "on_each_pair's_order": {"agree": 1, "disagree": 0}, "mean_difference": -0.015, "mean_absolute_difference_as_percent_of_the_mean_size": 4.9, "mean_absolute_difference_in_changes_between_members_as_percent_of_their_mean_size": 20.0}, "CCSD(T) on a cluster against r²SCAN+rVV10": {"on_each_member's_sign": {"agree": 2, "disagree": 0}, "on_each_pair's_order": {"agree": 0, "disagree": 0, "too_close_to_tell": 1}, "mean_difference": -0.04, "mean_absolute_difference_as_percent_of_the_mean_size": 13.1, "mean_absolute_difference_in_changes_between_members_as_percent_of_their_mean_size": 40.0}, "RPBE against r²SCAN+rVV10": {"on_each_member's_sign": {"agree": 2, "disagree": 0}, "on_each_pair's_order": {"agree": 1, "disagree": 0}, "mean_difference": 0.135, "mean_absolute_difference_as_percent_of_the_mean_size": 44.3, "mean_absolute_difference_in_changes_between_members_as_percent_of_their_mean_size": 100.0}}}]}